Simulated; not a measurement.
{"formula": "YAuAs2", "space_group": "Cmce", "property": "Mössbauer parameters", "of": {"nucleus": "197Au"}, "method": {"name": "r²SCAN", "program": "dft", "known_error": "Those of linear gold(I) were 11 to 38% too small, and those of square-planar gold(III) up to 1.9 mm/s off, most of all where the measured one is near zero."}, "notes": ["Spin–orbit coupling is left out, which can move the gradients at and beside Au. In our tests it moved some heavy elements' by next to nothing, and Bi's in Bi₂Se₃ by over half."], "structure": {"cell": {"a": 5.647, "b": 5.657, "c": 20.595}, "sites": [["Y", "8f", 0, 0.2381, 0.1155], ["Au", "8e", 0.25, 0.4576, 0.25], ["As", "8d", 0.2754, 0, 0], ["As", "8f", 0, 0.24, 0.3454]], "relaxed_in": "r²SCAN", "starting_structure": "a guess, made by putting other elements into another crystal's structure, and relaxing or resizing it with learned potentials"}, "values": {"sites": {"Au": {"isomer_shift_mm_per_s": null, "quadrupole_splitting_mm_per_s": 0.86, "Vzz_1e21_V_per_m2": 7.85, "asymmetry": 0.45, "Vzz_axis": "at 64° to its shortest bond (to As)"}}}, "ground_state": {"method": "r²SCAN", "program": "dft", "energy_above_hull_meV_per_atom": 101, "magnetic_order": "none"}, "notes_on_the_results": {"notes": ["The parameters are for atoms at rest. Velocities are for the γ ray of 77.3 keV. The splitting has the sign of eQVzz, for the ground level's tabulated quadrupole moment Q of +547 mb (Stone, IAEA, INDC(NDS)-0833, 2021).", "At Au the isomer shift comes out as −0.36 mm/s.", "By Löwdin's projections in the DFT code, Au's d orbitals hold 9.70 electrons, and dxy + dx²−y² − (dxz + dyz)/2 − dz² is +0.01, with z along the axis of Vzz. These counts move charge from anions to cations, so they compare only between sites with like neighbours, and to about 0.03 electron. A positive imbalance makes Vzz more positive, but uneven p orbitals, which aren't counted, often outweigh it.", "The isomer shift is against a source in Pt, from the density at the nucleus by a straight line that is fitted to the measured shifts of 12 sites. It misses those by nearly a fifth of their range, so the shift isn't given as a value."]}, "run_times": {"this_property": ["r²SCAN single point with electric field gradients (16 atoms, 576 k-points): 2.5 min on 4 vCPUs (Intel Xeon).", "r²SCAN single point with electric field gradients on a coarser k-mesh as a check (16 atoms, 324 k-points): 71 s on 4 vCPUs (Intel Xeon).", "r²SCAN single point (16 atoms, 324 k-points): 47 s on 16 vCPUs (Intel Xeon).", "Together these used 27 vCPU-minutes."]}}